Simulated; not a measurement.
{"formula": "ScPd12In3", "space_group": "P4/mmm", "property": "Bader charges", "method": {"name": "r²SCAN, with Bader's analysis of the density", "program": "our DFT code", "known_error": "In our tests on over 100 crystals, our DFT code's and VASP's mean charges of an element differed by 0.01 e in the median, and by about 0.3 e at most, in perchlorates, where our DFT code's match a calculation with all the electrons."}, "notes": ["Sites are numbered by element in the order of the structure's list, and are given only where an element's atoms differ by 0.05 e or more.", "A Bader charge is not an oxidation state: in a salt it's usually smaller, and in an alloy it also counts how the atoms share the space.", "Our own script averages the atoms' charges, and gives any maximum of the density on a bond between two like atoms of a non-metal or metalloid to those atoms.", "Electrons between the atoms, as in an electride, count as an atom's unless the density has a maximum there."], "structure": {"cell": {"a": 3.99, "c": 15.996}, "sites": [["Sc", "1a", 0, 0, 0], ["Pd", "1c", 0.5, 0.5, 0], ["Pd", "1d", 0.5, 0.5, 0.5], ["Pd", "2h", 0.5, 0.5, 0.2479], ["Pd", "4i", 0, 0.5, 0.1233], ["Pd", "4i", 0, 0.5, 0.3744], ["In", "1b", 0, 0, 0.5], ["In", "2g", 0, 0, 0.2501]], "relaxed_in": "r²SCAN", "starting_structure": "a calculated one from the Alexandria database"}, "values": {"mean_charges_e": {"Sc": 1.67, "Pd": -0.35, "In": 0.85}, "charges_of_unlike_sites_e": {"Pd1": -0.51, "Pd2": -0.29, "Pd3": -0.29, "Pd4": -0.42, "Pd5": -0.29}, "mean_basin_volumes_Å3": {"Sc": 9.8, "Pd": 16.7, "In": 14.6}}, "ground_state": {"method": "r²SCAN", "program": "our DFT code", "energy_above_hull_meV_per_atom": 17, "magnetic_order": "none"}, "run_times": {"this_property": ["Our DFT code, r²SCAN single point with Bader charges (16 atoms, 864 k-points): 57 s on 16 vCPUs (Intel Xeon)."]}}